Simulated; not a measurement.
{"formula": "MgFeRh4Al2", "space_group": "P4/mmm", "property": "magnetocrystalline anisotropy and orbital moments", "method": {"name": "r²SCAN with spin–orbit coupling, in the projected form, by second variation, summed by tetrahedra", "program": "dft", "known_error": "On 20 ferromagnetic metals in our tests, given their measured structures and orders, it had the measured easy direction for 16 and the anisotropy constant within a factor of two for 10, but another order can reverse its sign. r²SCAN has no unique form for spins that can tilt. On 60 random magnets with small cells, in the DFT code but with smearing, older PAW data and coarser k-meshes, the spin–orbit part in its multicollinear form, which we trust less, differed from the projected form's by a median of 21%, and had the other sign for 6. In the projected form, second variation came within 10% of self-consistent runs for 56 of the 58 of those that had both."}, "notes": ["The anisotropy is for 0 K, and includes the dipolar energy. We haven't tested the orbital moments against measurements.", "The remaining notes are on the crystal's structure and ground state.", "r²SCAN can give a metal moments that are too large, or that the real one lacks, and can choose the wrong order."], "structure": {"cell": {"a": 4.24, "c": 6.012}, "sites": [["Mg", "1a", 0, 0, 0], ["Fe", "1d", 0.5, 0.5, 0.5], ["Rh", "4i", 0, 0.5, 0.2563], ["Al", "1b", 0, 0, 0.5], ["Al", "1c", 0.5, 0.5, 0]], "relaxed_in": "r²SCAN", "starting_structure": "a calculated one from the Open Quantum Materials Database"}, "values": {"anisotropy_constant_MJ_per_m3": -0.11, "anisotropy_energy_meV_per_magnetic_atom": -0.073, "easy_plane_at_right_angles_to": "c", "direction_is_clear_of_the_k_point_error": true, "field_that_turns_it_out_of_the_plane_T": 0.57, "spin_magnetisation_T": 0.48, "orbital_moments_μB": {"spins along c": {"Fe": 0.056, "Rh": 0.016}, "spins along a": {"Fe": 0.054, "Rh": 0.015}}}, "ground_state": {"method": "r²SCAN", "program": "dft", "energy_above_hull_meV_per_atom": 0, "magnetic_order": "ferromagnetic"}, "notes_on_the_results": {"notes": ["Spin–orbit coupling is added to the collinear state by second variation. In r²SCAN the spin moments within atomic spheres are Fe 3.41, Rh 0.34 μB. The magnetic atoms are taken to be those of Fe.", "The spins lie in the plane at right angles to c. Along c they cost 0.073 meV per magnetic atom more, so K = −0.108 MJ/m³, to within about 0.028 from the k-points and how they are summed.", "In meV per magnetic atom, the energy along a less that along c is made of −0.054 from spin–orbit coupling in second variation with smearing, −0.002 from removing the smearing and −0.017 from the dipolar fields between the atoms (without a sample's shape). Half the change in each element's spin–orbit energy is Mg +0.000, Fe +0.064, Rh −0.108, Al +0.000. That splits what two elements cause together equally between them, and would add up to the first part if second order were exact.", "Orbital moments are means over a site's atoms, projected on orthogonalised (Löwdin) atomic orbitals, in second variation, and positive where parallel to the atom's spin.", "As a magnet it has no easy axis, and so no magnetic hardness.", "The dipolar part is summed over the spin density of the run without spin–orbit coupling. It leaves out each atom's field on itself, taking an atom to be all the points that lie nearest to it.", "In its projected form, r²SCAN sees the spin density only along the direction that is being tested, so a tilt of the spins away from that direction has no exchange field.", "The finest k-mesh has 3,456 points. The directions' energies are summed on it by tetrahedra, which have no smearing but converge more slowly with the k-mesh. The density, the spin and orbital moments and the elements' shares have a Gaussian smearing of 0.1 eV. The PAW data and the cutoff, of 561 eV, are the defaults of the DFT code."]}, "run_times": {"this_property": ["r²SCAN single point (8 atoms, 432 k-points, spin-polarised): 31 s on 4 vCPUs (Intel Xeon).", "NumPy and SciPy, dipolar sum over the spin density: 5 s on 4 vCPUs (Intel Xeon).", "r²SCAN single point with force-theorem magnetic anisotropy, continued from the converged state (8 atoms, 432 k-points, 3,456-point k-mesh for the non-self-consistent bands, spin-polarised): 4.3 min on 4 vCPUs (Intel Xeon).", "Together these used 19 vCPU-minutes."]}}